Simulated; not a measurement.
{"formula": "Y5Co2Ag", "space_group": "I4/mcm", "property": "relaxed structure and formation energy", "method": {"name": "r²SCAN", "program": "dft", "known_error": "On magnetic metals in our tests, it missed measured formation enthalpies by 0.08 eV per atom and volumes by 2% on average. Its competing phases and elements may have used any of our builds. Put on one zero, their energies agreed within 0.13 meV per atom in nine of ten, but about one magnetic run in fifty ended in another state."}, "notes": ["A learned potential took the relaxation's first steps, and DFT finished it. No distortion of lower symmetry was looked for, except any that an order of spins or orbitals brings, so the crystal may be unstable against one.", "The hull is built from a list of measured and predicted phases of these elements, in the same method. Most of those were relaxed by a learned potential and then loosely by DFT, which in a few left the potential's cell as it was.", "In our tests the cohesive energies of 22 transition metals missed by 0.4 eV per atom on average, and a compound carries its elements' errors in proportion.", "The states at the Fermi level are averaged over about 0.1 eV.", "A label such as Y1 counts that element's sites, in the structure's order.", "The formation energy is relative to hcp Y (ferromagnetic in r²SCAN, unlike the real metal; the moments lower that metal by about 40 meV per Y atom), ferromagnetic fcc Co (lower in r²SCAN than its usual form) and fcc Ag.", "Our list of phases has no other structure of this formula, so none was compared.", "r²SCAN puts the magnetic metals Cr, Fe and Co too low in energy beside many of their compounds, so one that has been made can seem unstable, most of all where that element is among its competing phases. In our tests, the formation energies of CoSb, Co₂P, Zr₂Co, HfCo₂, FeGe, FeSi and Cr₃Si lay about 0.1 to 0.2 eV per atom above measured ones, but those of Pt's alloys with Cr or Fe (CrPt₃, FePt, FePt₃ and Fe₃Pt) lay about as far below.", "r²SCAN can give a metal moments that are too large, or that the real one lacks, and can choose the wrong order."], "values": {"formation_energy_eV_per_atom": -0.098, "energy_above_hull_meV_per_atom": 43, "cohesive_energy_eV_per_atom": 4.21, "band_gap_eV": 0.0, "states_at_fermi_level_per_eV_per_atom": 0.75, "unenhanced_sommerfeld_coefficient_mJ_per_K2_per_mol_of_atoms": 1.76, "density_g_per_cm3": 5.79, "volume_Å3_per_atom": 24.01, "magnetic_order": "ferrimagnetic", "kind_of_order_is_decided_in_this_method": true, "net_moment_μB_per_formula_unit": 0.1, "dimensions_of_bonding": 3, "is_polar": false, "nearest_neighbours_Å": {"Y–Co": 2.85, "Y–Ag": 3.25}, "neighbours": {"Y1": "4 Co at 2.99 Å, 2 Ag at 3.25 Å and 8 Y at 3.39 Å", "Y2": "3 Co (1 at 2.85 and 2 at 2.87 Å), 2 Ag at 3.25 Å and 5 Y at 3.39 to 3.58 Å", "Co": "8 Y (2 at 2.85, 4 at 2.87 and 2 at 2.99 Å) and 1 Co at 2.95 Å", "Ag": "10 Y at 3.25 Å"}, "lowest_mixture_of_other_formulas": [{"formula": "YCo", "space_group": "R-3m", "share_of_atoms": 0.5, "formation_energy_eV_per_atom": -0.116, "structure_is_from": "the Materials Project"}, {"formula": "Y2Ag", "space_group": "Pnma", "share_of_atoms": 0.375, "formation_energy_eV_per_atom": -0.221, "structure_is_by_analogy": true}, {"formula": "Y", "share_of_atoms": 0.125}], "energy_above_that_mixture_meV_per_atom": 43}, "structure": {"cell": {"a": 7.684, "c": 13.015}, "sites": [["Y", "4c", 0, 0, 0], ["Y", "16l", 0.1585, 0.6585, 0.1355], ["Co", "8h", 0.3644, 0.8644, 0], ["Ag", "4a", 0, 0, 0.25]], "relaxed_in": "r²SCAN", "before_relaxation": {"source": "a calculated one from the Alexandria database", "space_group": "I4/mcm", "cell": {"a": 7.584, "c": 13.328}, "sites": [["Y", "4c", 0, 0, 0], ["Y", "16l", 0.1607, 0.6607, 0.1341], ["Co", "8h", 0.3646, 0.8646, 0], ["Ag", "4a", 0, 0, 0.25]]}}, "notes_on_the_results": {"notes": ["The relaxed crystal is itself among the listed phases, one from Alexandria."]}, "run_times": {"relaxation_and_ground_state": ["The learned potential PET-OMat, first guess at the structure, which DFT may not use (16 atoms): 9 s on 4 vCPUs (AMD EPYC).", "r²SCAN single point, 2 runs (16 atoms): 18 s (5×5×5 k-mesh, light settings) and 19 s (3×3×3 k-mesh, spin-polarised) on 4 vCPUs (AMD EPYC).", "r²SCAN single point, 15 runs (spin-polarised): from 12 s (16 atoms, 128 k-points, light settings) to 3.8 min (64 atoms, 64 k-points) on 16 vCPUs, summing to 13 min.", "r²SCAN relaxation, 2 runs (spin-polarised, 5 steps): 18 s (16 atoms, 5×5×5 k-mesh) and 2.0 min (32 atoms, 60 k-points) on 16 vCPUs.", "r²SCAN single point with band energies (16 atoms, 256 k-points, bands at 70 k-points, spin-polarised): 53 s on 16 vCPUs (AMD EPYC).", "Together these used 4.5 vCPU-hours."]}}